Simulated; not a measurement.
{"formula": "La2CuAs3O", "space_group": "Pnma", "property": "electric field gradients and quadrupole couplings", "method": {"name": "r²SCAN", "program": "dft", "known_error": "In our tests on 74 crystals, 83 quadrupole couplings of various elements lay typically 10% from the measured ones, and within 25% four times in five, though small ones can be far off."}, "notes": ["The gradients are for atoms at rest. Vzz is the tensor's principal value of largest size. A coupling is the size of eQVzz/h, for the isotope's tabulated quadrupole moment Q (Stone, IAEA, INDC(NDS)-0833, 2021). A site's number counts its element's sites in the structure's order."], "caution": "Some of these results are doubtful; see the notes after them.", "values": {"sites": {"La1": {"Vzz_1e21_V_per_m2": -1.47, "asymmetry": 0.28, "isotope": "139La", "quadrupole_coupling_size_MHz": 7.3, "highest_NQR_line_MHz": 1.55}, "La2": {"Vzz_1e21_V_per_m2": 2.37, "asymmetry": 0.97, "isotope": "139La", "quadrupole_coupling_size_MHz": 11.8, "highest_NQR_line_MHz": 2.27}, "Cu": {"Vzz_1e21_V_per_m2": 0.68, "asymmetry": 0.42, "Vzz_axis": "along a", "isotope": "63Cu", "quadrupole_coupling_size_MHz": 3.61, "highest_NQR_line_MHz": 1.86}, "As1": {"Vzz_1e21_V_per_m2": -32.6, "asymmetry": 0.35, "isotope": "75As", "quadrupole_coupling_size_MHz": 245, "highest_NQR_line_MHz": 125}, "As2": {"Vzz_1e21_V_per_m2": 1.88, "asymmetry": 0.49, "isotope": "75As", "quadrupole_coupling_size_MHz": 14.1, "highest_NQR_line_MHz": 7.34}, "As3": {"Vzz_1e21_V_per_m2": -32.5, "asymmetry": 0.36, "isotope": "75As", "quadrupole_coupling_size_MHz": 245, "highest_NQR_line_MHz": 125}, "O": {"Vzz_1e21_V_per_m2": 0.78, "asymmetry": 0.08, "isotope": "17O", "quadrupole_coupling_size_MHz": 0.484, "highest_NQR_line_MHz": 0.145}}}, "structure": {"cell": {"a": 35.881, "b": 4.042, "c": 4.114}, "sites": [["La", "4c", 0.0343, 0.25, 0.2492], ["La", "4c", 0.3231, 0.25, 0.174], ["Cu", "4c", 0.25, 0.25, 0.6723], ["As", "4c", 0.106, 0.25, 0.7556], ["As", "4c", 0.2093, 0.25, 0.1722], ["As", "4c", 0.3917, 0.25, 0.6422], ["O", "4c", 0.0002, 0.25, 0.7494]], "relaxed_in": "r²SCAN", "starting_structure": "a guess, made by putting other elements into another crystal's structure, and relaxing or resizing it with learned potentials"}, "ground_state": {"method": "r²SCAN", "program": "dft", "energy_above_hull_meV_per_atom": 0, "magnetic_order": "none"}, "notes_on_the_results": {"notes": ["At Cu, a coarser mesh of k-points changes the gradient by 11%.", "By Löwdin's projections, Cu's d orbitals hold 9.74 electrons, and dxy + dx²−y² − (dxz + dyz)/2 − dz² is +0.03, with z along the axis of Vzz. These counts move charge from anions to cations, so they compare only between sites with like neighbours, and to about 0.03 electron. A positive imbalance makes Vzz more positive, but uneven p orbitals, which aren't counted, often outweigh it.", "At La1, La2, As1, As2, As3 and O, a coarser mesh of k-points may change the gradient by up to a quarter, or by 0.04 × 10²¹ V/m² where it is small.", "Where the asymmetry is near 1, Vzz's sign and axis say little."]}, "run_times": {"this_property": ["r²SCAN single point with electric field gradients, 2 runs (28 atoms): 39 s (90 k-points) and 71 s (162 k-points) on 16 vCPUs (Intel Xeon).", "r²SCAN single point (28 atoms, 144 k-points): 33 s on 16 vCPUs (AMD EPYC).", "Together these used 38 vCPU-minutes."]}}